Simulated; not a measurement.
{"formula": "MoIr", "space_group": "Pmma", "property": "core-level shift in X-ray photoemission", "of": {"line": "Mo 3d", "reference": "molybdenum, in space group 229"}, "method": {"name": "r²SCAN without spin–orbit coupling, with a core electron lifted to the Fermi level on one atom in a supercell of 32 atoms, and the valence electrons relaxed (ΔSCF). Our own script subtracts the reference crystal's result", "program": "VASP 6.6.1", "known_error": "In our tests on 43 lines of metals it missed the measured shifts by 0.3 eV on average, and Pd's and Pt's in intermetallics were about 0.6 too high."}, "notes": ["A positive shift is a higher binding energy than the reference's. The initial-state part is from the level's depth in the ground state, and the screening part is positive where the hole is screened less well than in the reference. Satellites, vibrations and surfaces are left out.", "The level's depth is from the crystal's own cell, and the screening part from two runs of the supercell with the same settings, with the hole and without. There the hole's atom is a species of its own, and the others may have softer PAW files.", "The reference was calculated at its measured structure."], "values": {"binding_energy_from_the_fermi_level_eV": 227.55, "binding_energy_shift_eV": -0.35, "initial_state_part_eV": -0.22, "screening_part_eV": -0.13, "counted_from": "the Fermi level", "reference_counted_from": "the Fermi level"}, "structure": {"cell": {"a": 4.43, "b": 2.76, "c": 4.819}, "sites": [["Mo", "2e", 0.25, 0, 0.1707], ["Ir", "2f", 0.25, 0.5, 0.6756]], "relaxed_in": "r²SCAN", "starting_structure": "a measured one from the Crystallography Open Database"}, "ground_state": {"method": "r²SCAN", "program": "our DFT code", "energy_above_hull_meV_per_atom": 0, "magnetic_order": "none"}, "run_times": {"this_property": ["VASP, r²SCAN ground state with its core levels, 2 runs: 26 s (1 atom, 24×24×24 k-mesh) and 94 s (4 atoms, 3,520 k-points) on 16 vCPUs (AMD EPYC).", "VASP, r²SCAN ΔSCF core-level binding energy from a ground state and a core-hole run, 2 runs (4×4×4 k-mesh): 4.3 min (27 atoms) and 13 min (32 atoms) on 16 vCPUs (AMD EPYC).", "Together these used 5.2 vCPU-hours.", "Its runs, timed or not, include those on its reference."]}}